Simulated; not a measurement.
{"material": "amorphous Ge₂₁Te₄₅S₃₄", "family": "selector and phase-change alloys", "design": {"base": "Te", "second": "Ge", "second_percent": 21, "third": "S", "third_percent": 34, "fourth": null, "fourth_percent": 0}, "nominal_atomic_percent": {"Ge": 21.0, "S": 34.0, "Te": 45.0}, "method": "One cell of this glass, which learned potentials quenched from the melt and DFT then relaxed. One cell's values scatter about the glass's. The melts were cooled under a load, which was chosen to bring six trial glasses near their measured densities. So fast a quench leaves more disorder than a real glass has, and the composition may really crystallise or unmix. VASP then calculated the cells in r²SCAN+rVV10 at one k-point, without spin. A cell counts as relaxed if no force is over 0.15 eV/Å. A learned potential proposes how the ions follow a strain or a field, and directions in which it slides are pinned. That can leave one cell's modulus a fifth too high. The moduli are Voigt's averages, an upper bound. Neighbours are counted within 0.4 Å of the sum of their covalent radii but not across four-membered rings, and their means are over the atoms. The mean bond length averages each kind of bond's median. The formation energy is from the elements' crystals and molecules, whose runs had their own cutoff and k-meshes, with no correction. The electrons' responses are plain r²SCAN's. The spectrum is of independent electrons on a finer mesh, with the empty bands raised by HSE06's shift. Tauc's line is fitted where α is 100,000 to 400,000 per cm. The index is at 1550 nm, from that spectrum alone. The index leaves out the defects' absorption, below the Tauc gap or under 0.25 eV in r²SCAN. A nearly gapless cell's index can be a fifth from the others'.", "check_against_measurements": {"summary": "Against measurements on chalcogenide films and glasses, this method's mean error, and its root-mean-square error in a change, were: density 3% low and 4% (32 cases, and 1 with no value); Young's modulus 14% low and 20% (32 cases); index 7% high and 11% (18 cases); dielectric constant κ 4% high and 24% (8 cases, and 2 with no value); Tauc gap 22% low and 29% (27 cases). Over amorphous materials of all sorts, they were 1% high and 2% for 50 bond lengths, and 1% high and 13% for 53 coordination numbers. Between like materials the Tauc gap did no better than predicting no change. There were too few cases to judge dielectric constant κ. No formation energy or thermal conductivity was compared.", "properties": {"density": {"bar": "met", "least_change_taken_as_resolved": "10%"}, "Young's modulus": {"bar": "missed, with an error in a change of 20%, against a bar of 13% and 44% for predicting no change", "least_change_taken_as_resolved": "22%"}, "refractive index": {"bar": "missed, with an error in a change of 11%, against a bar of 3.5% and 22% for predicting no change", "least_change_taken_as_resolved": "13%"}, "mean bond length": {"bar": "missed, with an error in a change of 2.7% among films, against a bar of 2% and 22% for predicting no change", "least_change_taken_as_resolved": "4%"}, "mean coordination number": {"bar": "missed, with an error in a change of 13% (15% among films), against a bar of 10% and 69% for predicting no change", "least_change_taken_as_resolved": "17%"}}, "failed": {"Tauc gap, between like materials": "an error in a change of 29%, against a bar of 9% and 24% for predicting no change"}}, "atoms_in_the_cell": {"Ge": 21, "S": 34, "Te": 45}, "density_g_per_cm3": 4.356, "youngs_modulus_gpa": 16.364, "mean_coordination": 2.5, "mean_bond_length_angstrom": 2.481, "formation_energy_ev_per_atom": -0.091, "bulk_modulus_gpa": 13.807, "shear_modulus_gpa": 6.282, "failures": [], "structure_from_the_learned_potential": {"cubic_cell_side_angstrom": 14.598, "positions_angstrom": {"Ge": [[5.724, 13.968, 12.314], [11.02, 1.762, 14.357], [9.77, 0.781, 5.074], [13.58, 6.781, 0.838], [10.814, 7.224, 1.957], [4.138, 4.907, 8.115], [8.166, 6.957, 4.568], [8.404, 1.888, 2.103], [7.523, 7.284, 1.283], [5.806, 6.96, 10.144], [4.764, 5.491, 14.555], [6.359, 4.571, 3.038], [3.902, 2.234, 13.695], [12.025, 13.191, 13.508], [3.622, 4.7, 11.437], [3.253, 2.45, 6.879], [3.953, 13.734, 6.613], [12.44, 9.019, 5.392], [10.437, 13.788, 2.118], [8.996, 10.472, 5.613], [7.474, 12.967, 6.244]], "S": [[5.691, 3.507, 14.081], [2.489, 13.936, 8.18], [12.719, 8.353, 2.243], [4.566, 0.13, 14.078], [7.291, 11.495, 4.561], [0.668, 5.561, 1.529], [7.629, 0.482, 5.654], [6.921, 8.251, 3.222], [10.7, 10.169, 4.296], [2.983, 5.846, 13.264], [11.652, 5.624, 0.637], [2.554, 5.459, 9.626], [5.77, 12.92, 7.67], [6.264, 7.148, 14.055], [2.115, 2.516, 0.357], [3.181, 4.569, 6.118], [9.234, 12.0, 7.252], [5.705, 6.466, 7.95], [10.357, 0.046, 13.084], [8.002, 5.17, 1.656], [5.804, 4.962, 11.142], [8.278, 14.284, 1.829], [4.792, 2.811, 8.463], [9.366, 8.359, 0.672], [10.277, 6.455, 3.977], [4.176, 1.029, 5.413], [7.047, 5.091, 5.101], [4.235, 8.383, 10.751], [11.885, 0.843, 1.613], [10.796, 13.548, 4.302], [3.092, 2.538, 11.645], [6.311, 2.35, 2.772], [9.775, 2.562, 3.729], [9.083, 2.788, 0.157]], "Te": [[12.653, 10.652, 7.718], [9.841, 1.997, 10.797], [8.172, 7.945, 10.655], [8.41, 8.239, 6.828], [0.13, 1.994, 3.383], [14.174, 14.539, 14.152], [11.551, 14.364, 8.72], [12.723, 1.931, 10.851], [13.393, 5.457, 10.389], [3.624, 11.863, 4.698], [0.789, 13.998, 11.756], [0.933, 1.728, 7.761], [11.464, 7.373, 7.385], [0.363, 9.687, 9.18], [3.128, 8.042, 6.22], [2.566, 10.352, 7.685], [5.795, 10.129, 11.806], [10.991, 11.677, 0.777], [2.735, 1.818, 2.656], [3.869, 9.61, 14.505], [6.773, 0.956, 10.679], [4.055, 5.603, 2.441], [0.124, 11.032, 0.736], [12.761, 3.378, 13.24], [2.191, 11.789, 13.113], [0.753, 11.689, 4.833], [13.588, 13.204, 7.183], [13.911, 3.941, 6.83], [0.087, 4.832, 3.886], [1.902, 9.292, 1.914], [10.23, 10.565, 11.255], [11.164, 1.849, 6.944], [12.714, 7.881, 11.448], [7.566, 12.327, 13.168], [0.109, 13.134, 2.642], [9.282, 5.667, 11.653], [12.637, 11.937, 11.339], [8.545, 12.789, 10.603], [0.678, 7.767, 5.01], [0.036, 8.131, 13.417], [14.297, 6.558, 7.811], [4.116, 12.22, 10.955], [9.359, 4.213, 9.284], [5.661, 11.146, 1.361], [4.029, 13.268, 2.3]]}}, "structure_relaxed_by_dft": {"cubic_cell_side_angstrom": 14.715, "positions_angstrom": {"Ge": [[5.69, 13.977, 12.467], [10.91, 1.769, 14.328], [9.951, 0.879, 5.004], [13.654, 6.72, 0.939], [10.824, 7.092, 1.997], [4.257, 4.928, 8.229], [8.104, 6.951, 4.573], [8.401, 1.817, 2.043], [7.528, 7.245, 1.271], [5.833, 7.027, 10.286], [4.747, 5.5, 14.69], [6.37, 4.504, 3.029], [3.918, 2.236, 13.856], [12.182, 13.405, 13.554], [3.69, 4.714, 11.565], [3.463, 2.447, 6.975], [4.124, 13.857, 6.586], [12.691, 9.166, 5.465], [10.656, 13.992, 2.089], [9.117, 10.462, 5.55], [7.666, 13.011, 6.213]], "S": [[5.705, 3.527, 14.224], [2.718, 14.071, 8.241], [12.686, 8.265, 2.315], [4.652, 0.14, 14.256], [7.489, 11.604, 4.472], [0.69, 5.61, 1.668], [7.889, 0.461, 5.788], [6.934, 8.27, 3.184], [10.896, 10.185, 4.308], [2.97, 5.85, 13.378], [11.783, 5.451, 0.803], [2.635, 5.45, 9.727], [5.932, 12.999, 7.63], [6.189, 7.208, 14.214], [2.16, 2.543, 0.453], [3.325, 4.559, 6.216], [9.352, 11.939, 7.243], [5.8, 6.509, 8.08], [10.349, 14.665, 13.17], [7.994, 5.118, 1.628], [5.881, 5.022, 11.298], [8.439, 14.314, 1.862], [4.978, 2.853, 8.582], [9.43, 8.222, 0.64], [10.2, 6.384, 4.01], [4.387, 1.071, 5.452], [6.974, 5.086, 5.112], [4.191, 8.408, 10.817], [11.965, 1.017, 1.459], [11.063, 13.789, 4.268], [3.161, 2.538, 11.78], [6.317, 2.268, 2.767], [9.783, 2.615, 3.601], [8.923, 2.69, 0.043]], "Te": [[12.688, 10.741, 7.846], [9.69, 2.016, 10.612], [8.149, 8.147, 10.757], [8.386, 8.29, 6.784], [0.183, 2.118, 3.568], [14.268, 0.166, 14.138], [11.239, 14.651, 8.523], [12.527, 1.837, 10.838], [13.492, 5.622, 10.415], [3.626, 11.982, 4.692], [0.766, 14.038, 11.8], [1.208, 1.613, 7.884], [11.729, 7.368, 7.319], [0.289, 9.925, 9.303], [3.151, 8.199, 6.57], [2.555, 10.57, 7.887], [5.796, 10.156, 11.803], [11.294, 11.845, 0.798], [2.774, 1.838, 2.753], [3.822, 9.764, 14.589], [6.602, 0.595, 10.571], [4.081, 5.596, 2.472], [14.548, 10.924, 1.282], [12.362, 3.539, 13.033], [1.998, 11.815, 13.35], [0.785, 12.504, 5.037], [13.471, 13.342, 7.293], [14.311, 3.953, 7.018], [0.217, 4.904, 4.043], [2.095, 9.472, 2.073], [10.341, 10.669, 11.544], [11.459, 2.026, 6.765], [12.784, 7.892, 11.737], [7.627, 12.325, 13.166], [0.251, 13.385, 2.516], [9.507, 5.894, 11.691], [12.781, 12.059, 11.441], [8.6, 12.791, 10.575], [0.845, 8.093, 5.081], [0.006, 8.093, 13.674], [14.473, 6.694, 7.852], [3.877, 12.281, 11.322], [9.547, 4.428, 9.333], [5.744, 11.327, 1.212], [4.193, 13.339, 2.308]]}}, "run_times": ["melt and quench on a learned NEP in LAMMPS, and an anneal on PET-MAD-S 1.6, 6 runs (100 atoms): 2,060 to 2,204 s each on 4 vCPUs (AMD EPYC).", "r²SCAN+rVV10 relaxation in VASP, 6 runs (100 atoms): 733 to 1,807 s each on 16 vCPUs (AMD EPYC, Intel Xeon).", "r²SCAN response to a field in VASP, 3 runs (100 atoms): 1,658 to 3,695 s each on 16 vCPUs (AMD EPYC, Intel Xeon).", "r²SCAN+rVV10 force constants in VASP, 3 runs (100 atoms): 569 to 892 s each on 16 vCPUs (AMD EPYC, Intel Xeon).", "r²SCAN+rVV10 elastic constants in VASP, 6 runs (100 atoms): 828 to 1,270 s each on 16 vCPUs (AMD EPYC, Intel Xeon).", "HSE06 levels in VASP, 4 runs (100 atoms): 163 to 213 s each on 16 vCPUs (AMD EPYC, Intel Xeon).", "r²SCAN optical spectrum in VASP, 4 runs (100 atoms): 552 to 891 s each on 16 vCPUs (AMD EPYC, Intel Xeon).", "r²SCAN response to a field in VASP, with no result: 175 s on 16 vCPUs (AMD EPYC)."]}